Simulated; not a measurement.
{"formula": "TaVCo2", "space_group": "P4/mmm", "property": "electric field gradients and quadrupole couplings", "method": {"name": "r²SCAN", "program": "dft", "known_error": "In our tests on 74 crystals, none a known magnet or with a U, 83 quadrupole couplings lay typically 10% from the measured ones, but small ones can be far off, and in four salts with nearly degenerate d orbitals Fe's Mössbauer splittings were mostly 1.6 to 3 times too large."}, "notes": ["The gradients are for atoms at rest. Vzz is the tensor's principal value of largest size. A coupling is the size of eQVzz/h, for the isotope's tabulated quadrupole moment Q (Stone, IAEA, INDC(NDS)-0833, 2021).", "Spin–orbit coupling is left out, which can move the gradients at and beside Ta. In our tests it moved some heavy elements' by next to nothing, and Bi's in Bi₂Se₃ by over half.", "The gradients are those of the magnetic state, whose order, uneven filling of the orbitals or slight distortion can give a site a gradient or an asymmetry that the structure's symmetry forbids. Where it makes a site's atoms differ, the largest is given. An NQR line leaves out the hyperfine field of that order, which would split it.", "The remaining notes are on the crystal's structure and ground state.", "r²SCAN puts the magnetic metals Cr, Fe and Co too low in energy beside many of their compounds, so one that has been made can seem unstable, most of all where that element is among its competing phases.", "r²SCAN can give a metal moments that are too large, or that the real one lacks, and can choose the wrong order."], "caution": "Some of these results are doubtful; see the notes after them.", "values": {"sites": {"Ta": {"Vzz_1e21_V_per_m2": 1.96, "asymmetry": 0.0, "isotope": "181Ta", "quadrupole_coupling_size_MHz": 150, "highest_NQR_line_MHz": 32.1}, "V": {"Vzz_1e21_V_per_m2": -0.86, "asymmetry": 0.0, "Vzz_axis": "along c", "isotope": "51V", "quadrupole_coupling_size_MHz": 1.08, "highest_NQR_line_MHz": 0.231}, "Co": {"Vzz_1e21_V_per_m2": -0.26, "asymmetry": 0.0, "isotope": "59Co", "quadrupole_coupling_size_MHz": 2.61, "highest_NQR_line_MHz": 0.559}}}, "structure": {"cell": {"a": 2.988, "c": 5.963}, "sites": [["Ta", "1a", 0, 0, 0], ["V", "1b", 0, 0, 0.5], ["Co", "2h", 0.5, 0.5, 0.2634]], "relaxed_in": "r²SCAN", "starting_structure": "a calculated one from the Alexandria database"}, "ground_state": {"method": "r²SCAN", "program": "dft", "energy_above_hull_meV_per_atom": 31, "magnetic_order": "ferromagnetic"}, "notes_on_the_results": {"notes": ["By Löwdin's projections, V's d orbitals hold 3.97 electrons, and dxy + dx²−y² − (dxz + dyz)/2 − dz² is −0.04, with z along the axis of Vzz. These counts move charge from anions to cations, so they compare only between sites with like neighbours, and to about 0.03 electron. A positive imbalance makes Vzz more positive, but uneven p orbitals, which aren't counted, often outweigh it.", "At Ta and Co, a coarser mesh of k-points may change the gradient by up to a quarter, or by 0.04 × 10²¹ V/m² where it is small.", "The remaining notes are on the crystal's structure and ground state.", "The crystal lies 31 meV per atom above another structure of this formula, one from our own calculations in space group Fm-3m."]}, "run_times": {"this_property": ["r²SCAN single point with electric field gradients, 2 runs (4 atoms, spin-polarised): 26 s (7,200 k-points) and 1.8 min (18,772 k-points) on 16 vCPUs.", "r²SCAN single point (4 atoms, 3,872 k-points, spin-polarised): 1.9 min on 4 vCPUs (Intel Xeon).", "Together these used 43 vCPU-minutes."]}}